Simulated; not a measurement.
{"formula": "BaRhBiAs", "space_group": "P4/nmm", "property": "optical response and colour of a metal", "method": {"name": "r²SCAN+rVV10", "program": "dft", "known_error": "In our tests on 21 metals, its reflectance near 633 nm missed the measured one by 4 percentage points in the median, but by 19 to 28 in copper, TiN and AuAl₂, and in an earlier test by 38 in VN."}, "notes": ["The spectrum is that of independent particles, without local fields or spin–orbit coupling. The free electrons' damping isn't calculated, but taken as 0.1 eV. The transitions between bands are smeared by 0.1 eV, and their lifetimes, which would smooth peaks and dips, are left out.", "A reflectance is a flat surface's at normal incidence, and the colour is that of its mirror reflection in daylight. They and ε are means over polarisations. The film is free-standing and has that mean ε, and the sunlight is AM1.5G. The sphere is far smaller than the wavelength, and a value for a range is a mean over photon energy.", "These are the figures of the magnetic order that is given, and can change much with that order. The plasma energy and colour can be far off if the moments are false.", "The lowest plasmon is taken as the first energy at which ε₁ rises through zero with an ε₂ under 2, or under 5 if that zero is sharp. The strongest peak of energy loss can lie far higher. Over 8 eV ε₁ often grazes zero, so the plasmon can be many eV wide, and another zero could have counted. Its energy hasn't been tested against measurement.", "The remaining notes are on the crystal's structure and ground state.", "The magnetic orders were compared without spin–orbit coupling, which is strong on Rh, and can change which is lowest."], "caution": "The crystal's structure or ground state is in some doubt; see the notes after the results.", "structure": {"origin_choice": 2, "cell": {"a": 4.365, "c": 11.509}, "sites": [["Ba", "2c", 0.25, 0.25, 0.2427], ["Rh", "2a", 0.75, 0.25, 0], ["Bi", "2b", 0.75, 0.25, 0.5], ["As", "2c", 0.25, 0.25, 0.8962]], "relaxed_in": "r²SCAN+rVV10", "starting_structure": "a calculated one from the Alexandria database"}, "values": {"unscreened_plasma_energy_of_free_electrons_eV": 5.12, "least_unscreened_plasma_energy_over_polarisations_eV": 1.07, "polarisation_of_plasmon_and_onset": "across c", "lowest_plasmon_eV": 11.23, "interband_onset_eV": null, "reflectance_percent": {"450 nm": 39, "550 nm": 43, "633 nm": 55, "650 nm": 56}, "permittivity_at_633_nm": {"ε1": -3.0, "ε2": 9.1}, "interband_ε2": {"0.5 eV": 36, "0.75 eV": 24, "1 eV": 8.1, "1.25 eV": 5.2, "1.5 eV": 4.6, "2 eV": 8.2, "3 eV": 6.9, "5 eV": 6.7}, "plasmonic_quality_−ε1/ε2_at_633_nm": 0.33, "colour_CIELAB": {"L*": 73, "a*": 8, "b*": 8, "C*": 11}, "sunlight_absorbed_by_an_opaque_piece_percent": 43, "daylight_through_a_10_nm_film_percent": 49, "width_of_hyperbolic_range_eV": 0.67, "absorption_of_a_small_sphere_in_water_um2_per_um3": {"400 to 700 nm": 24, "700 to 1350 nm": 4.9}, "mean_interband_ε2_from_800_to_2500_nm": 14}, "ground_state": {"method": "r²SCAN+rVV10", "program": "dft", "energy_above_hull_meV_per_atom": 87, "magnetic_order": "ferromagnetic", "kind_of_order_is_decided_in_this_method": false}, "notes_on_the_results": {"notes": ["The free electrons' plasma energy is 5.12 eV (6.2 across c and 1.1 along c). The plasmon is given for light polarised across c, where the crystal conducts best. That polarisation's ε₁ first rises through zero at 4.64 eV, but with an ε₂ of 4.5 that is too damped to count as a plasmon. With such a loss a zero counts only if its width is under a fifth of its energy, and this one's width is more than that energy. The lowest zero that is sharp, or has little loss, is the plasmon at 11.23 eV.", "Up to 8 eV, the mean ε₂ of the transitions between bands has local peaks of 10 at 1.8 eV and 7.5 at 5.2 eV. For light polarised across c, the ε₂ of the transitions between bands is already over 1 at 0.3 eV, the lowest energy that is looked at, so no onset is given. A clear window, in which it stays under 1 just above the plasmon, is looked for only where the plasmon lies under 5 eV.", "At 633 nm, by axis, ε is −7.7 + 8.3i across c and 6.3 + 11i along c. Depending on the polarisation, it reflects 64% across c and 37% along c, a contrast of 27 points.", "The absorption of a small sphere of it in water has no strong, clear peak between 0.5 and 5 eV, but rises to 56 μm² per μm³ by 5 eV. The sphere's plasmon needs ε₁ near −3.5 and a small ε₂.", "From 0.98 eV to 1.65 eV the crystal is hyperbolic: ε₁ is negative for one polarisation and positive for another, and in both larger in size than ε₂. The loss matters least at 1.38 eV, where ε is −20 + 6.5i across c and 11 + 3.6i along c. Its lower end is set by the positive ε₁, and just beyond it ε is 5.3 + 5.4i along c. Its upper end is set by the negative ε₁, and just beyond it ε is −7.8 + 8.3i across c. The next widest such range is from 0.34 to 0.65 eV.", "The remaining notes are on the crystal's structure and ground state.", "The magnetic order is undecided, since the lowest states are too close to rank with confidence. DFT often gives a metal weak moments that the real one lacks, so this one's may not be real.", "Spin–orbit coupling takes the ground state's density of states at the Fermi level from 0.62 to 0.76 per eV per atom."]}, "run_times": {"this_property": ["r²SCAN+rVV10 single point with independent-particle optics (8 atoms, 512 k-points, 141 bands, k·p interpolation between the k-points, spin-polarised): 2.1 min on 16 vCPUs (AMD EPYC)."]}}